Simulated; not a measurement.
{"formula": "Sr2InTeO6", "space_group": "P2_1/c", "property": "optical response and colour of a metal", "method": {"name": "r²SCAN", "program": "dft", "known_error": "In our tests on 21 metals, its reflectance near 633 nm missed the measured one by 4 percentage points in the median, but by 19 to 28 in copper, TiN and AuAl₂, and in an earlier test by 38 in VN."}, "notes": ["The spectrum is that of independent particles, without local fields or spin–orbit coupling. The free electrons' damping isn't calculated, but taken as 0.1 eV. The transitions between bands are smeared by 0.1 eV, and their lifetimes, which would smooth peaks and dips, are left out.", "A reflectance is a flat surface's at normal incidence, and the colour is that of its mirror reflection in daylight. They and ε are means over polarisations. The film is free-standing and has that mean ε, and the sunlight is AM1.5G. The sphere is far smaller than the wavelength, and a value for a range is a mean over photon energy. The dip is the lowest clear local minimum from 390 to 750 nm, and its place is only rough.", "The lowest plasmon is taken as the first energy at which ε₁ rises through zero with an ε₂ under 2, or under 5 if that zero is sharp. The strongest peak of energy loss can lie far higher."], "caution": "The crystal's structure or ground state is in some doubt; see the notes after the results.", "structure": {"cell": {"a": 5.798, "b": 5.856, "c": 10.049, "beta": 125.15}, "sites": [["Sr", "4e", 0.258, 0.0353, 0.75], ["In", "2a", 0, 0, 0], ["Te", "2d", 0.5, 0, 0.5], ["O", "4e", 0.1835, 0.0203, 0.2588], ["O", "4e", 0.2619, 0.7064, 0.0388], ["O", "4e", 0.3371, 0.2225, 0.041]], "relaxed_in": "r²SCAN", "starting_structure": "a calculated one from the Alexandria database"}, "values": {"unscreened_plasma_energy_of_free_electrons_eV": 2.72, "least_unscreened_plasma_energy_over_polarisations_eV": 2.53, "polarisation_of_plasmon_and_onset": "in the direction in which the crystal conducts best", "lowest_plasmon_eV": 1.31, "interband_onset_eV": 1.63, "width_of_clear_window_above_plasmon_eV": 0.31, "reflectance_percent": {"450 nm": 8, "550 nm": 9, "633 nm": 11, "650 nm": 12}, "permittivity_at_633_nm": {"ε1": 2.4, "ε2": 2.0}, "dip_in_reflectance": {"wavelength_nm": 450, "reflectance_percent": 8}, "interband_ε2": {"0.5 eV": 0.0, "0.75 eV": 0.0, "1 eV": 0.0, "1.25 eV": 0.0, "1.5 eV": 0.07, "2 eV": 1.8, "3 eV": 0.63, "5 eV": 0.42}, "colour_CIELAB": {"L*": 37, "a*": 1, "b*": 5, "C*": 5}, "sunlight_absorbed_by_an_opaque_piece_percent": 75, "daylight_through_a_10_nm_film_percent": 84, "width_of_hyperbolic_range_eV": 0.11, "absorption_of_a_small_sphere_in_water_um2_per_um3": {"400 to 700 nm": 8.0, "700 to 1350 nm": 13}, "mean_interband_ε2_from_800_to_2500_nm": 0.01}, "ground_state": {"method": "r²SCAN", "program": "dft", "energy_above_hull_meV_per_atom": 102, "magnetic_order": "none"}, "notes_on_the_results": {"notes": ["The free electrons' plasma energy is 2.72 eV (2.9 along b, 2.7 nearly perpendicular to the ab plane and 2.5 at 6° from a). The plasmon is given for light polarised in the direction in which the crystal conducts best. With the transitions between bands, the lowest plasmon lies at 1.31 eV, where that polarisation's ε₁ rises through zero and ε₂, with the free electrons' part, is 0.38.", "Up to 8 eV, the mean ε₂ of the transitions between bands has local peaks of 2.4 at 1.8 eV and 1.9 at 4.3 eV. For light polarised in the direction in which the crystal conducts best, the ε₂ of the transitions between bands first reaches 1 at 1.63 eV. It stays under 1 from the plasmon up to 1.63 eV, which is a clear window of 0.31 eV.", "At 633 nm, depending on the polarisation, the reflectance runs from 8 to 14%, a contrast of 6 points.", "Between 0.5 and 5 eV, a small sphere of it in water absorbs with its most prominent peak at 0.93 eV, where its cross-section for each volume is 58 μm² per μm³ and ε is −3.5 + 0.89i for the polarisation that absorbs most. The sphere's plasmon needs ε₁ near −3.5 and a small ε₂.", "From 1.15 eV to 1.26 eV the crystal is hyperbolic: ε₁ is negative for one polarisation and positive for another, and in both larger in size than ε₂. The loss matters least at 1.20 eV, where ε is −1.1 + 0.50i along b and 0.93 + 0.37i at 6° from a. Its lower end is set by the positive ε₁, and just beyond it ε is 0.38 + 0.43i at 7° from a. Its upper end is set by the negative ε₁, and just beyond it ε is −0.41 + 0.42i along b.", "The remaining notes are on the crystal's structure and ground state.", "By the formula's charges, its Te has a partly filled s shell, so in the real crystal those ions may split into two valences and open a gap. In our tests BaBiO₃, SrBiO₃ and BiO₂ were metals with one Bi site, but had gaps in lower forms with two."]}, "run_times": {"this_property": ["r²SCAN single point with independent-particle optics (20 atoms, 216 k-points, 193 bands, k·p interpolation between the k-points): 96 s on 16 vCPUs (AMD EPYC)."]}}